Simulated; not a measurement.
{"formula": "SrCaSi", "space_group": "Pnma", "property": "self-trapping of a carrier as a small polaron", "of": {"carrier": "electron"}, "method": {"name": "r²SCAN supercell at one k-point, searched from several distortions in PBEsol, with the carrier's self-interaction avoided by taking its energy from an orbital of the distorted, neutral cell and its forces from a run with a twentieth of it", "program": "VASP 6.6.1, with our DFT code for the permittivities", "known_error": "In 34 cases in oxides and halides, of which only three were free holes, it agreed with measurement on whether a carrier traps itself."}, "notes": ["A starting distortion around a single atom was calculated for Ca and Sr, and for no other element."], "values": {"trapping_energy_eV": 0.0}, "structure": {"cell": {"a": 8.098, "b": 4.933, "c": 9.097}, "sites": [["Sr", "4c", 0.0222, 0.25, 0.1794], ["Ca", "4c", 0.1475, 0.25, 0.5744], ["Si", "4c", 0.2681, 0.25, 0.895]], "relaxed_in": "r²SCAN", "starting_structure": "a measured one from the Crystallography Open Database"}, "ground_state": {"method": "r²SCAN", "program": "our DFT code", "energy_above_hull_meV_per_atom": 0, "magnetic_order": "none"}, "notes_on_the_results": {"notes": ["The supercell has 48 atoms, and its images lie 12.2 Å apart. In that cell, at one mean-value k-point, away from Γ, VASP relaxed three starting distortions with PBEsol, in which none bound the electron, and then the likeliest of them with r²SCAN. In r²SCAN, at that k-point, the undistorted cell's lowest empty orbital is 52% on Sr, 41% on Ca and 6% on Si, counting only what lies within spheres about the atoms, which would miss much of it if it is s-like.", "No self-trapped electron was found. From the likeliest starting structure it spread too far to count as localised in both functionals, even when the forces that it exerts on the atoms were artificially increased. So the trapping energy is given as 0. A large polaron, wider than the cell, isn't ruled out.", "The remaining notes are on the crystal's structure and ground state.", "At its size, the gap in r²SCAN is typically 20 to 40% too narrow, by our tests, and can be under half the real one."]}, "run_times": {"this_property": ["Our DFT code, r²SCAN single point (12 atoms, 45 k-points): 8 s on 4 vCPUs (AMD EPYC).", "Our DFT code, r²SCAN DFPT Γ-point phonons, permittivity and Born charges with their ground state (12 atoms, 108 k-points, 500-point k-mesh for the density and further k-points of its own for the field's response): 2.3 min on 16 vCPUs (AMD EPYC)."]}}